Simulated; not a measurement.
{"formula": "CdGa4As4Se", "space_group": "R3m", "property": "surface energy and band edges", "of": {"face": "(1 0 -1 1)", "terminations": ["half a plane of Se, with Ga at 0.17 Å beneath it as cut", "half a plane of Se, with Ga at 0.55 Å beneath it as cut"]}, "method": {"name": "r²SCAN on a slab", "program": "dft"}, "notes": ["The cut leaves half of one plane on each side, and a face that ends in a whole plane can have very different values.", "The cut breaks 7.3 Ga–As (2.46 to 2.47 Å), 2.2 Cd–Se (2.64 Å) and 0.7 Ga–Se (2.43 Å) bonds per nm², for the two new faces together.", "The slab's two sides differ, so its energy and stress are their means, and any pair of numbers is in the order of the terminations.", "The slab is bare and stoichiometric. A learned potential (PET-OMat) chose its cut."], "caution": "Some of these results are doubtful; see the notes after them.", "structure": {"cell": {"a": 4.042, "c": 50.452}, "sites": [["Cd", "3a", 0, 0, 0], ["Ga", "3a", 0, 0, 0.1964], ["Ga", "3a", 0, 0, 0.4004], ["Ga", "3a", 0, 0, 0.5941], ["Ga", "3a", 0, 0, 0.7984], ["As", "3a", 0, 0, 0.0513], ["As", "3a", 0, 0, 0.2453], ["As", "3a", 0, 0, 0.4493], ["As", "3a", 0, 0, 0.8473], ["Se", "3a", 0, 0, 0.6422]], "relaxed_in": "r²SCAN", "starting_structure": "a calculated one from the Materials Project", "slab": {"atoms": 100, "thickness_A": 17.5, "surface_cell": {"a": 8.08, "b": 16.98, "gamma": 96.8}}}, "values": {"mean_surface_energy_J_per_m2": null, "ionisation_energy_eV": null, "electron_affinity_eV": null}, "ground_state": {"method": "r²SCAN", "program": "dft", "energy_above_hull_meV_per_atom": 24, "magnetic_order": "none"}, "notes_on_the_results": {"notes": ["As cut, the slab seems to have an electric field inside, from a polar cut or from charge that passes between its sides, and it wasn't relaxed. Another termination of this face needn't have one. Such a field tilts a slab's levels, and makes its energy depend on its thickness. So its figures are unreliable, and none is given as a value.", "The remaining notes are on the crystal's structure and ground state.", "At its size, the gap in r²SCAN is typically 20 to 40% too narrow, by our tests, and can be under half the real one."], "on_the_method": {"known_error": "None applies, since it gives no value."}}, "run_times": {"this_property": ["The learned potential PET-OMat, first guess at the structure, which DFT may not use (10 atoms): 10 s on 4 vCPUs (Intel Xeon).", "The learned potential PET-OMat, screening and relaxations of candidate slabs, 5 runs (at most 128 atoms): from 37 s (1 face) to 5.0 min (14 faces) on 16 vCPUs (AMD EPYC), summing to 9.4 min.", "r²SCAN relaxation in a fixed cell, 5 runs (cell with vacuum): from 2.5 min (60 atoms, 8 k-points, 4 steps) to 10 min (120 atoms, 6 k-points, 8 steps) on 16 vCPUs (Intel Xeon), summing to 27 min.", "r²SCAN relaxation in a fixed cell (60 atoms, 6 k-points, cell with vacuum, 4 steps): 3.9 min on 4 vCPUs (Intel Xeon 6975P-C).", "r²SCAN single point, 8 runs: from 51 s (10 atoms, 136 k-points) to 11 min (90 atoms, 7 k-points, cell with vacuum) on 4 vCPUs, summing to 33 min.", "r²SCAN single point, 22 runs: from 14 s (60 atoms, 3 k-points, cell with vacuum) to 14 min (100 atoms, 28 k-points, cell with vacuum) on 16 vCPUs, summing to 70 min.", "r²SCAN single point with band energies, 3 runs (cell with vacuum): from 5.2 min (90 atoms, 7 k-points, bands at 15 k-points) to 7.9 min (90 atoms, 8 k-points, bands at 17 k-points) on 16 vCPUs, summing to 19 min.", "r²SCAN single point with band energies (10 atoms, 100 k-points, bands at 1 k-point): 29 s on 4 vCPUs (AMD EPYC 7R43).", "HSE06 single point with band energies (10 atoms, 100 k-points, bands at 1 k-point): 25 s on 16 vCPUs (AMD EPYC).", "HSE06 single point, 3 runs (cell with vacuum): from 2.3 min (60 atoms, 3 k-points) to 5.4 min (60 atoms, 4 k-points) on 16 vCPUs, summing to 12 min.", "Together these used 39 vCPU-hours.", "These runs were for 8 cuts of its faces together."]}}